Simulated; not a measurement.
{"material": "amorphous Ge₃₆As₂₆Te₃₈", "family": "selector and phase-change alloys", "design": {"base": "As", "second": "Ge", "second_percent": 36, "third": "Te", "third_percent": 38, "fourth": null, "fourth_percent": 0}, "nominal_atomic_percent": {"As": 26.0, "Ge": 36.0, "Te": 38.0}, "method": "One cell of this glass, which learned potentials quenched from the melt and DFT then relaxed. One cell's values scatter about the glass's. The melts were cooled under a load, which was chosen to bring six trial glasses near their measured densities. So fast a quench leaves more disorder than a real glass has, and the composition may really crystallise or unmix. VASP then calculated the cells in r²SCAN+rVV10 at one k-point, without spin. A cell counts as relaxed if no force is over 0.15 eV/Å. A learned potential proposes how the ions follow a strain or a field, and directions in which it slides are pinned. That can leave one cell's modulus a fifth too high. The moduli are Voigt's averages, an upper bound. Neighbours are counted within 0.4 Å of the sum of their covalent radii but not across four-membered rings, and their means are over the atoms. The mean bond length averages each kind of bond's median. The formation energy is from the elements' crystals and molecules, whose runs had their own cutoff and k-meshes, with no correction. The electrons' responses are plain r²SCAN's. The spectrum is of independent electrons on a finer mesh, with the empty bands raised by HSE06's shift. Tauc's line is fitted where α is 100,000 to 400,000 per cm. The index is at 1550 nm, from that spectrum alone. The index leaves out the defects' absorption, below the Tauc gap or under 0.25 eV in r²SCAN. A nearly gapless cell's index can be a fifth from the others'.", "check_against_measurements": {"summary": "Against measurements on chalcogenide films and glasses, this method's mean error, and its root-mean-square error in a change, were: density 3% low and 4% (32 cases, and 1 with no value); Young's modulus 14% low and 20% (32 cases); index 7% high and 11% (18 cases); dielectric constant κ 4% high and 24% (8 cases, and 2 with no value); Tauc gap 22% low and 29% (27 cases). Over amorphous materials of all sorts, they were 1% high and 2% for 50 bond lengths, and 1% high and 13% for 53 coordination numbers. Between like materials the Tauc gap did no better than predicting no change. There were too few cases to judge dielectric constant κ. No formation energy or thermal conductivity was compared.", "properties": {"density": {"bar": "met", "least_change_taken_as_resolved": "10%"}, "Young's modulus": {"bar": "missed, with an error in a change of 20%, against a bar of 13% and 44% for predicting no change", "least_change_taken_as_resolved": "22%"}, "refractive index": {"bar": "missed, with an error in a change of 11%, against a bar of 3.5% and 22% for predicting no change", "least_change_taken_as_resolved": "13%"}, "mean bond length": {"bar": "missed, with an error in a change of 2.7% among films, against a bar of 2% and 22% for predicting no change", "least_change_taken_as_resolved": "4%"}, "mean coordination number": {"bar": "missed, with an error in a change of 13% (15% among films), against a bar of 10% and 69% for predicting no change", "least_change_taken_as_resolved": "17%"}}, "failed": {"Tauc gap, between like materials": "an error in a change of 29%, against a bar of 9% and 24% for predicting no change"}}, "atoms_in_the_cell": {"As": 26, "Ge": 36, "Te": 38}, "density_g_per_cm3": 5.261, "youngs_modulus_gpa": 29.214, "mean_coordination": 3.0, "mean_bond_length_angstrom": 2.574, "formation_energy_ev_per_atom": 0.066, "bulk_modulus_gpa": 21.897, "shear_modulus_gpa": 11.433, "failures": [], "structure_from_the_learned_potential": {"cubic_cell_side_angstrom": 14.322, "positions_angstrom": {"As": [[7.804, 5.577, 12.688], [10.263, 3.137, 9.48], [13.329, 11.65, 11.518], [0.768, 6.961, 0.881], [11.333, 6.027, 11.365], [9.979, 5.654, 3.676], [0.578, 4.324, 12.293], [8.221, 8.214, 10.309], [4.708, 7.785, 8.696], [7.747, 11.926, 11.066], [7.676, 11.692, 13.564], [2.341, 7.879, 9.308], [8.596, 3.653, 3.897], [11.772, 9.106, 8.453], [7.29, 3.598, 1.759], [6.828, 7.892, 1.629], [12.825, 0.151, 13.868], [9.503, 10.268, 10.611], [9.773, 10.561, 8.189], [12.983, 4.303, 13.848], [1.661, 6.46, 12.923], [3.391, 5.494, 1.888], [2.351, 8.95, 1.158], [10.872, 8.016, 1.024], [8.909, 7.761, 12.618], [10.286, 5.636, 1.246]], "Ge": [[4.326, 0.012, 13.814], [10.793, 12.735, 8.738], [7.841, 5.769, 0.784], [0.316, 13.542, 12.434], [3.586, 5.168, 13.799], [13.149, 10.94, 3.095], [5.058, 4.608, 5.119], [7.263, 9.22, 13.757], [2.255, 11.786, 8.202], [2.608, 12.085, 3.319], [10.355, 7.245, 9.403], [11.413, 12.927, 12.501], [5.069, 4.013, 2.724], [8.339, 12.914, 3.77], [11.837, 8.793, 3.154], [9.036, 1.479, 10.793], [3.941, 13.712, 11.291], [11.305, 7.886, 6.354], [9.685, 13.456, 10.802], [10.35, 14.161, 6.827], [4.045, 8.256, 5.048], [12.465, 3.904, 3.266], [4.972, 5.713, 10.023], [6.692, 2.125, 10.424], [1.948, 5.869, 8.025], [12.086, 13.478, 5.202], [5.572, 9.69, 10.185], [8.144, 7.334, 3.763], [13.318, 4.884, 10.458], [13.105, 8.19, 14.278], [4.239, 7.737, 2.423], [5.429, 6.106, 12.437], [3.643, 13.221, 5.257], [5.104, 0.754, 4.361], [12.104, 2.227, 12.831], [14.2, 0.461, 4.74]], "Te": [[1.444, 9.654, 3.566], [3.009, 4.045, 9.501], [10.246, 11.259, 14.146], [13.049, 11.183, 5.917], [1.764, 0.158, 6.544], [9.662, 9.364, 4.688], [6.423, 6.844, 5.753], [7.016, 4.364, 9.057], [1.608, 0.518, 10.582], [10.495, 2.019, 3.126], [14.068, 2.981, 5.169], [6.167, 2.605, 12.927], [5.415, 0.21, 9.226], [7.044, 0.485, 2.586], [2.203, 12.689, 14.028], [10.974, 12.803, 2.914], [14.238, 3.051, 1.421], [3.502, 1.945, 2.696], [13.689, 5.543, 7.968], [13.212, 7.155, 4.721], [13.334, 12.83, 9.095], [4.657, 11.646, 1.69], [12.674, 2.274, 10.191], [3.213, 11.176, 10.687], [1.223, 9.376, 7.53], [5.63, 2.401, 6.363], [9.52, 2.182, 13.251], [4.662, 11.56, 6.927], [6.759, 10.826, 3.37], [12.876, 8.13, 11.677], [4.872, 8.683, 12.699], [13.56, 10.708, 0.24], [9.863, 5.888, 7.223], [2.643, 5.833, 5.392], [3.339, 2.615, 12.831], [10.317, 2.432, 6.962], [0.787, 13.799, 2.44], [7.997, 13.228, 6.32]]}}, "structure_relaxed_by_dft": {"cubic_cell_side_angstrom": 14.376, "positions_angstrom": {"As": [[7.83, 5.616, 12.83], [10.36, 3.142, 9.422], [13.353, 11.723, 11.43], [0.731, 6.864, 0.915], [11.377, 6.009, 11.356], [9.914, 5.734, 3.797], [0.662, 4.395, 12.218], [8.326, 8.279, 10.395], [4.757, 7.916, 8.71], [7.74, 11.975, 11.083], [7.711, 11.736, 13.595], [2.385, 7.976, 9.32], [8.543, 3.69, 3.95], [11.862, 9.291, 8.442], [7.29, 3.632, 1.792], [6.841, 7.994, 1.685], [12.867, 0.132, 13.895], [9.568, 10.367, 10.664], [9.794, 10.656, 8.226], [13.172, 4.277, 13.835], [1.675, 6.522, 13.002], [3.434, 5.412, 1.84], [2.322, 8.88, 1.16], [10.905, 8.054, 1.051], [8.961, 7.773, 12.709], [10.309, 5.685, 1.388]], "Ge": [[4.269, 0.178, 14.129], [10.745, 12.895, 8.746], [7.849, 5.851, 0.888], [0.298, 13.584, 12.452], [3.61, 5.205, 13.82], [13.256, 11.099, 2.949], [4.862, 4.417, 5.168], [7.32, 9.238, 13.842], [2.151, 11.982, 8.491], [2.574, 11.922, 3.458], [10.47, 7.38, 9.461], [11.45, 13.001, 12.479], [5.026, 3.883, 2.755], [8.275, 12.671, 3.667], [11.924, 8.942, 3.111], [9.073, 1.575, 10.822], [3.991, 13.804, 11.47], [11.3, 8.027, 6.396], [9.656, 13.577, 10.854], [10.36, 14.226, 6.73], [4.177, 8.168, 4.951], [12.575, 3.924, 3.139], [5.049, 5.804, 9.973], [6.698, 2.19, 10.465], [1.963, 5.978, 7.994], [12.134, 13.464, 5.169], [5.62, 9.729, 10.308], [8.146, 7.508, 3.883], [13.375, 4.918, 10.429], [13.149, 8.151, 0.006], [4.291, 7.655, 2.348], [5.462, 6.104, 12.427], [3.693, 13.118, 5.341], [5.131, 0.55, 4.242], [12.25, 2.222, 12.816], [14.279, 0.406, 4.833]], "Te": [[1.449, 9.47, 3.591], [3.102, 4.112, 9.377], [10.279, 11.299, 14.131], [13.102, 11.146, 5.884], [1.828, 0.116, 6.588], [9.848, 9.545, 4.728], [6.363, 6.537, 5.673], [7.117, 4.431, 9.089], [1.645, 0.542, 10.684], [10.512, 2.065, 3.206], [14.203, 2.962, 5.06], [6.229, 2.561, 13.031], [5.404, 0.22, 9.304], [7.033, 0.277, 2.458], [2.178, 12.858, 14.131], [11.146, 12.87, 2.808], [0.001, 2.949, 1.345], [3.457, 1.772, 2.637], [13.75, 5.669, 7.982], [13.173, 7.271, 4.758], [13.3, 13.04, 9.139], [4.529, 11.511, 1.719], [12.767, 2.284, 10.163], [3.3, 11.225, 10.92], [1.326, 9.53, 7.537], [5.734, 2.187, 6.218], [9.681, 2.357, 13.254], [4.632, 11.822, 7.356], [6.197, 10.821, 3.847], [12.904, 8.093, 11.784], [4.951, 8.664, 12.786], [13.738, 10.672, 0.175], [9.8, 6.095, 7.289], [2.467, 5.914, 5.359], [3.424, 2.674, 12.846], [10.419, 2.439, 6.869], [0.845, 13.745, 2.561], [7.982, 13.35, 6.206]]}}, "run_times": ["melt and quench on a learned NEP in LAMMPS, and an anneal on PET-MAD-S 1.6, 6 runs (100 atoms): 849 to 1,056 s each on 4 vCPUs (AMD EPYC).", "r²SCAN+rVV10 relaxation in VASP, 6 runs (100 atoms): 564 to 1,374 s each on 16 vCPUs (AMD EPYC).", "r²SCAN response to a field in VASP, 3 runs (100 atoms): 2,328 to 3,195 s each on 16 vCPUs (AMD EPYC).", "r²SCAN+rVV10 force constants in VASP, 3 runs (100 atoms): 604 to 922 s each on 16 vCPUs (AMD EPYC).", "r²SCAN+rVV10 elastic constants in VASP, 6 runs (100 atoms): 655 to 1,265 s each on 16 vCPUs (AMD EPYC, Intel Xeon).", "HSE06 levels in VASP, 4 runs (100 atoms): 148 to 353 s each on 16 vCPUs (AMD EPYC).", "r²SCAN optical spectrum in VASP, 4 runs (100 atoms): 579 to 892 s each on 16 vCPUs (AMD EPYC).", "r²SCAN response to a field in VASP, with no result: 100 s on 16 vCPUs (AMD EPYC)."]}